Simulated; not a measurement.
{"formula": "CuCrO2", "space_group": "R-3m", "property": "the thermal expansion, the Grüneisen parameter, and the volume and bulk modulus when warm", "method": {"name": "quasi-harmonic phonons, starting from the crystal as relaxed in r²SCAN+U (U = 1 eV on Cr)", "program": "The DFT code; the learned potential PET-OMat", "settings": {"functional": "r2SCAN+U", "axes": false}, "run_in": "r²SCAN+U", "by_quantity": ["bulk modulus: r²SCAN+U, Reuss's bound at 300 K", "Grüneisen parameter: r²SCAN+U, quasi-harmonic to first order, at 300 K", "heat capacity: r²SCAN+U, quasi-harmonic to first order, at constant pressure, with the electrons' part, if any, at 300 K", "linear thermal expansion: r²SCAN+U, quasi-harmonic to first order, at 300 K; a mean over directions", "mean linear thermal expansion: r²SCAN+U, quasi-harmonic to first order; a mean over directions"], "in_general": "Phonons at a few wavevectors are calculated with the crystal pulled and pushed, after relaxing it in the chosen functional. Grüneisen's relation gives the expansion, at the volume of 0 K. Further anharmonicity and magnetic disorder are left out. For 50 simple crystals at 300 K, PBEsol and r²SCAN were typically 5–10% off measurement, and one time in ten a quarter off (Adachi, 2009; Corruccini and Gniewek, 1961; others). The DFT code gives the forces and stresses. Our own scripts take the compliance and the phonons by finite differences, and sum over the modes. Learned potentials, on structures that they relaxed, usually guide the choice of wavevectors and swelling.", "caveats": ["Learned potentials only chose its wavevectors and screened its stability.", "This first-order formula was chosen here over the full quasi-harmonic one because it matched measured expansions better, and this crystal may have been among those compared."]}, "caution": "Some of these results are doubtful; see the notes after them.", "structure": {"cell": {"a": 2.972, "c": 17.095}, "sites": [["Cu", "3a", 0, 0, 0], ["Cr", "3b", 0, 0, 0.5], ["O", "6c", 0, 0, 0.1074]], "relaxed_in": "r²SCAN+U (U = 1 eV on Cr)", "starting_structure": "a measured one from the Crystallography Open Database"}, "values": {"mean_linear_thermal_expansion_at_300_K_by_r²SCAN+U_in_10⁻⁶/K": 4.9, "mean_linear_thermal_expansion_from_300_to_1000_K_by_r²SCAN+U_in_10⁻⁶/K": 6.4, "mean_Grüneisen_parameter_at_300_K_by_r²SCAN+U": 0.81, "thermal_pressure_coefficient_at_300_K_by_r²SCAN+U_in_MPa/K": 2.28, "Reuss_bulk_modulus_at_300_K_by_r²SCAN+U_in_GPa": "155.6 (and 159.8 at 0 K without vibrations)", "heat_capacity_at_constant_pressure_at_300_K_by_r²SCAN+U_in_J/(K·mol_of_atoms)": 18.7, "volume_at_300_K_with_vibrations_by_r²SCAN+U_in_Å³_per_atom": "11.0 (and 10.90 without them)", "mean_linear_thermal_expansion_at_300_K_in_the_full_quasi-harmonic_approximation_by_r²SCAN+U_in_10⁻⁶/K": 4.9, "share_of_the_positive_part_of_the_expansion_at_300_K_that_modes_with_a_negative_Grüneisen_parameter_cancel_by_r²SCAN+U_in_%": 6}, "notes_on_the_results": {"notes": ["Thermal expansion, quasi-harmonic to first order, in the DFT code with r²SCAN+U. The phonons are frozen waves at 7 special wavevectors, in supercells of up to 32 atoms, with the crystal pulled and pushed by up to 0.8%. As a check, a set that samples the zone more coarsely (2 special wavevectors, in supercells of up to 16 atoms) gives a mean coefficient of 5.0 × 10⁻⁶/K and a mean Grüneisen parameter of 0.83. Both sets were chosen by the learned potential PET-OMat, which gives 6.9 × 10⁻⁶/K for the mean coefficient, on a structure that the potential relaxed and DFT didn't.", "At 300 K the mean linear coefficient is 4.9 × 10⁻⁶/K. The mean coefficient is 3.3 at 200 K, 5.7 at 400 K, 6.2 at 500 K, 6.7 at 700 K, 7.0 at 1000 K and 7.1 at 1300 K, and averages 6.4 from 300 to 1000 K. The modes and the stiffness are kept as at 0 K, so a real crystal's coefficient usually rises further when hot. At 100 K these wavevectors give 1.1, which may be far off, since they stand poorly for the lowest modes.", "At 300 K the coefficient is the mean Grüneisen parameter, 0.81, times the heat capacity, 2.82 J/(K cm³), over three times the bulk modulus, 156.6 GPa by Reuss's bound, all at the volume that zero-point motion gives at 0 K. The first two multiply to the thermal pressure coefficient, by which the pressure rises at fixed volume: 2.28 MPa/K. The full quasi-harmonic approximation, which lets the crystal soften as it swells and here, as a simplification, takes each frequency as a straight line in the strain, gives 4.9 × 10⁻⁶/K, and in insulators tends to overshoot.", "The lower half of the modes, at 201 cm⁻¹ on average and with 48% of their kinetic energy on Cu, have a Grüneisen parameter of 0.49, and add 1.8 × 10⁻⁶/K to the mean coefficient. For the upper half (549 cm⁻¹, 87% on O) those are 1.31 and 3.1. In the coarser set of wavevectors the parameters differ from these by up to 0.03, and the frequencies by up to 1%. Modes with a negative Grüneisen parameter cancel 6% of what the rest adds. In the coarser set that share is 3%.", "Zero-point motion changes the static crystal's volume by +0.71%, and warming to 300 K by a further +0.20%, which makes 11.00 Å³ per atom. That takes the bulk modulus from the static crystal's 159.8 GPa to 155.6. The heat capacity at 300 K is 18.6 J/(K·mol of atoms) at constant volume, and 18.7 at constant pressure.", "The calculated modes' frequencies follow, in cm⁻¹ at the volume of 0 K, with each one's Grüneisen parameter under an even pressure in brackets. At q = (0, 0, 3/2), which stands for 6.2% of the zone: 59 (−2.06), 59 (−2.08), 111 (−0.41), 111 (−0.38), 248 (1.15), 260 (1.25), 468 (0.98), 474 (0.93), 480 (1.55), 490 (1.54), 719 (1.18), 739 (1.14). At q = (0, 1/4, 5/4), which stands for 25.0% of the zone: 90 (0.51), 104 (−0.30), 168 (−0.05), 197 (0.58), 253 (0.70), 308 (1.20), 464 (1.21), 475 (1.37), 487 (1.41), 562 (1.26), 645 (1.22), 706 (1.13). At q = (0, 1/2, 1), which stands for 12.5% of the zone: 73 (2.12), 105 (0.04), 194 (0.27), 245 (0.05), 277 (0.64), 425 (1.42), 438 (1.30), 490 (1.32), 499 (1.37), 519 (1.25), 621 (1.17), 680 (1.28). At q = (1/4, 1/4, 3/2), which stands for 12.5% of the zone: 80 (1.18), 103 (0.36), 226 (0.86), 244 (0.05), 272 (0.29), 396 (1.19), 438 (1.63), 491 (1.60), 497 (1.20), 548 (1.07), 615 (1.27), 678 (1.23). At q = (1/4, 1/4, 3/4), which stands for 25.0% of the zone: 85 (1.27), 100 (0.42), 198 (0.35), 262 (0.42), 289 (0.59), 363 (0.64), 438 (1.66), 487 (1.44), 491 (1.48), 556 (1.05), 621 (1.24), 671 (1.25). At q = (1/4, 0, 1), which stands for 12.5% of the zone: 91 (0.57), 108 (0.05), 159 (−0.44), 182 (0.54), 252 (0.70), 309 (1.08), 466 (1.63), 467 (1.31), 474 (1.09), 574 (1.21), 648 (1.19), 703 (1.12). At q = (1/2, 0, 1/2), which stands for 6.2% of the zone: 86 (1.80), 108 (0.26), 223 (−0.38), 229 (1.27), 245 (0.31), 389 (0.92), 458 (1.26), 471 (1.65), 471 (1.21), 542 (1.14), 639 (1.22), 665 (1.25). Here q is in the reciprocal axes of the conventional cell.", "In DFT the crystal is stable at the wavevectors that were calculated, near the volume that zero-point motion gives it, and hasn't been tested elsewhere. It is stable throughout the zone in the learned potential PET-OMat, on a structure that the potential relaxed and DFT didn't. Left out are defects, melting and other changes of phase, and any anharmonicity beyond the modes' shift with strain. The spins keep their order at 0 K, so what its loss does to the volume, which makes Invar and other magnets shrink, is left out too."], "on_the_method": {"caveats": ["The modes and the stiffness are kept as at 0 K, so a real crystal's coefficient usually rises further when hot. At 100 K these wavevectors give 1.1, which may be far off, since they stand poorly for the lowest modes."]}}, "run_times": {"this_calculation": ["The learned potential PET-OMat, relaxation, and quasi-harmonic phonons in supercells (4-atom unit cell): 22 s on 4 vCPUs (Intel Xeon).", "r²SCAN+U single point, 16 runs (8 atoms, 270 k-points, spin-polarised): 14 to 39 s each on 4 vCPUs, summing to 5.3 min.", "r²SCAN+U single point, 72 runs (spin-polarised): from 20 s (16 atoms, 140 k-points) to 3.2 min (32 atoms, 72 k-points) on 16 vCPUs, summing to 71 min.", "Together these used 19 vCPU-hours."]}}